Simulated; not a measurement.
{"material": "amorphous SiO₂/largely crystalline HfO₂ with an oxide layer of 50% Ga and 50% Sn", "family": "dipole layers between amorphous silica and largely crystalline hafnia", "design": {"dopant": "Sn", "codopant": "Ga", "share": 50}, "added_cations_1e14_per_cm2": {"Ga": 3.63, "Sn": 3.63}, "method": "Learned potentials made this structure. NEP89 quenched the two films, and PET-MAD relaxed them, and then, with every mass set to 25 u, melted the middle of the stack at 5000 K, held it at 3200 K for 4.5 ps, cooled it to 1400 K in 9 ps and then to 100 K, and relaxed it. r²SCAN at 500 eV (PAW, Γ point, dipole correction) then relaxed it for up to 12 steps, towards 0.12 eV/Å. Atoms tagged 0 stayed where the potentials put them, and those tagged 2 moved as one body. The undoped stacks' and crystalline oxides' values were calculated beforehand in the DFT code, with the same PAW files. A threshold shift is the vacuum step of a blank, which is the same stack with a layer of HfO₂, less this stack's.", "check_against_measurements": "This method missed its check: for six elements, differences between mean shifts were 0.32 V off, where 0.25 was allowed and predicting no change gives 0.44. That supports a large change's direction, and not its size. The other quantities are unchecked. No measured shift was compared for Ga. No measured shift was compared for Sn.", "limits": "There is no silicon channel, gate metal or fixed charge, and the layer was put at the interface by hand. The potentials have no explicit long-range electrostatics. PET-MAD's energies favour large dipoles more than r²SCAN's do, so it probably exaggerates differences between layers. The slab's free faces can set its gap. The melt's height is fixed by an assumed volume for each oxide, which the added thickness mostly repeats.", "note": "This is one small glass. Its step scatters from glass to glass by 0.6 to 1.2 V, depending on the layer, so only the mean of many is a prediction. A state's shares are as the DFT code divides it among the atoms, and another division would give other shares.", "zero_of_the_shifts": "The blank only adds HfO₂ to HfO₂, which should shift nothing, yet its vacuum step lies 0.26 ± 0.05 V from that of the stack with no layer, for an unknown cause. So the zero of these shifts is unsure by about that much, and those from the blank were mostly more negative than the measured ones.", "threshold_shift_of_all_cells_V": {"mean": 0.035, "standard_error": 0.071, "cells": 122, "mean_from_the_stack_with_no_layer": 0.296}, "r2SCAN": {"vacuum_step_hafnia_less_silica_eV": -1.522, "slab_gap_eV": 3.046, "highest_filled_state_shares": {"O": 0.94, "Si": 0.0, "Hf": 0.0, "Ga": 0.04, "Sn": 0.01}, "lowest_empty_state_shares": {"O": 0.59, "Si": 0.03, "Hf": 0.05, "Ga": 0.06, "Sn": 0.27}, "threshold_shift_V": -0.481, "largest_force_left_eV_per_angstrom": 0.102, "dopants": {"Ga": {"effective_coordination_number": 3.62, "oxygen_bond_angstrom": 1.823, "share_of_its_oxygens_on_Si": 0.31, "share_of_its_oxygens_on_Hf": 0.38}, "Sn": {"effective_coordination_number": 4.7, "oxygen_bond_angstrom": 2.018, "share_of_its_oxygens_on_Si": 0.33, "share_of_its_oxygens_on_Hf": 0.56}}, "Si_O_Si_bridges": 43, "oxygens_on_one_Si": 10, "O_O_bonds": 0}, "structure_from_the_learned_potentials": {"cell_angstrom": [10.5, 10.5, 30.0], "elements": "O O Si O Si Si Si O O O O Si O O O O O O O Si O Si O Si O Si Si O O Si O Si O O O O O Si O O Si O Si Si O O Si O O O O Si Si O O O Si O Si O O O O O O O O Si O Si Si O Hf O O Hf O Hf O O Hf O Hf O O O O O Hf Hf O O Hf O O O O Hf O O Hf O O O O O O O Hf Hf O O O O Hf O Hf O Hf Hf O O Hf Hf Hf O O Hf O O Hf O Hf O O O O Hf O Hf O O O O Ga O O O O O O O O Ga O O O Sn Sn O O Ga Sn O Ga Sn", "tags": "0111000110110110100101010110110110111100010001011111101100011000100111012211111112222121122112112121121111221221212222211222112122222111221121211111111111111111111111", "positions_angstrom": [[1.367, 3.552, 9.413], [0.691, 4.866, 11.509], [6.951, 4.775, 9.909], [6.268, 9.406, 11.757], [2.68, 0.043, 7.618], [1.785, 3.06, 7.917], [7.221, 2.867, 6.302], [3.889, 9.608, 13.139], [9.016, 9.378, 11.446], [1.906, 1.447, 7.85], [9.118, 4.22, 14.993], [4.913, 8.641, 12.272], [5.672, 4.278, 9.005], [1.865, 0.518, 14.277], [5.309, 7.219, 12.968], [3.459, 10.0, 8.964], [5.069, 2.953, 18.105], [0.466, 3.497, 6.992], [2.461, 7.602, 8.944], [1.898, 3.458, 15.653], [6.526, 1.433, 5.901], [2.291, 9.631, 13.503], [8.234, 2.994, 7.654], [7.589, 10.002, 10.962], [9.153, 5.465, 6.924], [5.625, 5.645, 12.64], [8.527, 2.495, 11.424], [6.089, 9.77, 7.135], [7.781, 1.078, 11.247], [3.893, 2.033, 17.482], [8.081, 5.749, 9.242], [0.058, 8.887, 11.247], [2.276, 3.836, 14.158], [5.876, 3.805, 6.515], [0.731, 2.293, 15.838], [1.208, 9.435, 12.299], [6.285, 5.563, 11.164], [1.002, 3.401, 10.974], [10.291, 7.312, 8.237], [7.688, 7.738, 7.712], [4.943, 3.433, 7.825], [9.768, 0.413, 14.977], [8.811, 6.591, 8.045], [9.366, 3.856, 6.772], [3.839, 0.305, 6.47], [3.885, 8.275, 11.065], [5.399, 0.698, 6.867], [2.365, 2.922, 11.748], [8.984, 5.548, 12.734], [6.669, 4.999, 13.74], [6.665, 0.288, 14.44], [0.009, 6.001, 12.41], [8.234, 4.461, 13.678], [5.242, 8.067, 8.925], [7.797, 3.51, 10.421], [0.876, 6.188, 13.738], [3.756, 8.474, 9.496], [8.5, 3.417, 5.382], [6.584, 8.789, 8.302], [4.322, 2.248, 13.348], [10.499, 7.296, 11.449], [1.533, 9.385, 7.321], [3.312, 3.668, 7.615], [7.314, 9.8, 9.351], [7.992, 4.638, 17.376], [0.505, 9.265, 9.714], [5.182, 1.82, 8.057], [0.761, 0.657, 15.473], [8.171, 2.988, 12.939], [3.326, 3.46, 12.953], [1.046, 8.33, 8.5], [10.159, 2.464, 11.189], [8.368, 9.612, 23.083], [4.87, 0.547, 24.611], [3.419, 6.753, 18.767], [1.366, 0.22, 19.347], [1.437, 9.311, 20.93], [4.836, 5.243, 19.32], [4.478, 8.291, 16.169], [8.25, 9.431, 20.686], [10.227, 2.914, 20.508], [10.115, 5.48, 22.802], [1.363, 4.361, 23.087], [3.118, 0.224, 22.799], [3.116, 5.471, 22.792], [5.924, 8.821, 18.682], [10.118, 0.229, 22.791], [4.456, 0.555, 17.15], [1.596, 5.738, 18.448], [6.617, 6.947, 24.184], [1.365, 0.546, 24.612], [5.185, 5.382, 17.16], [4.895, 10.491, 19.137], [1.363, 2.988, 24.562], [6.542, 2.659, 15.658], [8.199, 9.815, 17.3], [4.862, 2.989, 24.565], [8.354, 5.391, 19.331], [3.115, 2.945, 22.605], [10.242, 9.527, 19.032], [6.464, 2.477, 20.522], [8.364, 5.8, 24.618], [4.789, 9.306, 20.904], [3.248, 2.828, 16.253], [4.842, 6.74, 20.799], [1.444, 1.529, 20.864], [10.116, 8.203, 22.605], [6.616, 8.201, 22.601], [6.55, 7.94, 20.49], [10.117, 6.95, 24.19], [4.866, 5.798, 24.607], [6.599, 6.523, 18.963], [10.118, 2.953, 22.604], [6.696, 4.13, 19.471], [3.117, 6.944, 24.18], [3.116, 8.197, 22.596], [10.118, 1.696, 24.185], [6.618, 0.228, 22.794], [6.617, 1.694, 24.189], [2.993, 2.86, 20.518], [8.74, 4.286, 20.976], [8.368, 0.546, 24.611], [1.366, 9.611, 23.083], [3.117, 1.694, 24.19], [10.012, 8.046, 20.384], [4.726, 3.998, 20.972], [8.366, 8.241, 24.557], [3.118, 7.931, 20.448], [4.866, 8.239, 24.555], [8.368, 2.988, 24.559], [4.866, 4.356, 23.086], [6.617, 5.476, 22.795], [8.367, 4.363, 23.089], [2.938, 4.327, 18.992], [9.51, 7.038, 18.495], [8.345, 6.894, 20.783], [1.369, 8.24, 24.556], [4.868, 9.61, 23.083], [4.658, 1.472, 20.585], [8.645, 0.401, 19.072], [1.369, 5.799, 24.613], [6.656, 0.922, 19.112], [6.612, 2.949, 22.608], [1.357, 4.091, 21.007], [0.821, 7.219, 15.168], [2.984, 9.365, 18.813], [1.109, 4.566, 16.563], [1.679, 7.113, 16.884], [1.406, 10.416, 16.82], [10.23, 4.318, 18.761], [9.992, 8.27, 15.602], [2.84, 1.667, 18.706], [8.614, 1.918, 17.241], [6.323, 3.908, 16.985], [2.144, 8.539, 14.721], [1.235, 6.868, 20.111], [4.231, 4.783, 12.649], [7.994, 0.662, 15.818], [5.842, 7.332, 17.154], [8.428, 1.778, 20.615], [10.37, 1.549, 18.94], [8.904, 8.041, 16.975], [2.74, 8.855, 16.756], [7.462, 7.296, 16.175], [5.687, 1.789, 14.334], [9.627, 3.625, 16.822]]}, "structure_after_r2SCAN": {"cell_angstrom": [10.5, 10.5, 30.0], "elements": "O O Si O Si Si Si O O O O Si O O O O O O O Si O Si O Si O Si Si O O Si O Si O O O O O Si O O Si O Si Si O O Si O O O O Si Si O O O Si O Si O O O O O O O O Si O Si Si O Hf O O Hf O Hf O O Hf O Hf O O O O O Hf Hf O O Hf O O O O Hf O O Hf O O O O O O O Hf Hf O O O O Hf O Hf O Hf Hf O O Hf Hf Hf O O Hf O O Hf O Hf O O O O Hf O Hf O O O O Ga O O O O O O O O Ga O O O Sn Sn O O Ga Sn O Ga Sn", "tags": "0111000110110110100101010110110110111100010001011111101100011000100111012211111112222121122112112121121111221221212222211222112122222111221121211111111111111111111111", "positions_angstrom": [[1.367, 3.552, 9.413], [0.645, 4.931, 11.464], [6.923, 4.819, 9.912], [6.24, 9.457, 11.74], [2.68, 0.043, 7.618], [1.785, 3.06, 7.917], [7.221, 2.867, 6.302], [3.854, 9.706, 13.098], [8.998, 9.456, 11.444], [1.906, 1.447, 7.85], [9.056, 4.372, 14.928], [4.883, 8.713, 12.266], [5.672, 4.278, 9.005], [1.829, 0.666, 14.183], [5.273, 7.296, 12.972], [3.459, 10.0, 8.964], [4.935, 3.088, 18.025], [0.466, 3.497, 6.992], [2.461, 7.602, 8.944], [1.794, 3.631, 15.561], [6.526, 1.433, 5.901], [2.249, 9.762, 13.44], [8.234, 2.994, 7.654], [7.562, 10.047, 10.954], [9.153, 5.465, 6.924], [5.567, 5.732, 12.594], [8.482, 2.534, 11.433], [6.089, 9.77, 7.135], [7.728, 1.127, 11.224], [3.76, 2.181, 17.382], [8.081, 5.749, 9.242], [0.024, 8.942, 11.233], [2.21, 3.995, 14.077], [5.876, 3.805, 6.515], [0.642, 2.452, 15.716], [1.172, 9.528, 12.251], [6.232, 5.658, 11.12], [0.95, 3.451, 10.96], [10.291, 7.312, 8.237], [7.688, 7.738, 7.712], [4.943, 3.433, 7.825], [9.715, 0.558, 14.828], [8.811, 6.591, 8.045], [9.366, 3.856, 6.772], [3.839, 0.305, 6.47], [3.865, 8.304, 11.066], [5.399, 0.698, 6.867], [2.309, 2.983, 11.728], [8.905, 5.578, 12.625], [6.6, 5.058, 13.678], [6.624, 0.423, 14.295], [-0.062, 6.05, 12.37], [8.161, 4.532, 13.615], [5.242, 8.067, 8.925], [7.749, 3.563, 10.457], [0.751, 6.256, 13.728], [3.756, 8.474, 9.496], [8.5, 3.417, 5.382], [6.584, 8.789, 8.302], [4.25, 2.348, 13.284], [10.444, 7.358, 11.437], [1.533, 9.385, 7.321], [3.312, 3.668, 7.615], [7.314, 9.8, 9.351], [7.856, 4.754, 17.28], [0.505, 9.265, 9.714], [5.182, 1.82, 8.057], [0.697, 0.822, 15.353], [8.119, 3.022, 12.95], [3.266, 3.567, 12.901], [1.046, 8.33, 8.5], [10.111, 2.519, 11.196], [8.218, 9.778, 22.969], [4.72, 0.713, 24.496], [3.292, 6.925, 18.659], [1.222, 0.383, 19.243], [1.296, 9.473, 20.823], [4.697, 5.401, 19.21], [4.356, 8.434, 16.068], [8.1, 9.594, 20.571], [10.083, 3.077, 20.402], [9.965, 5.646, 22.688], [1.213, 4.527, 22.973], [2.968, 0.39, 22.685], [2.966, 5.637, 22.678], [5.79, 8.982, 18.577], [9.968, 0.395, 22.677], [4.298, 0.695, 17.038], [1.47, 5.904, 18.348], [6.468, 7.113, 24.07], [1.216, 0.712, 24.498], [5.063, 5.526, 17.063], [4.769, 10.657, 19.036], [1.213, 3.154, 24.447], [6.422, 2.767, 15.594], [8.072, 9.954, 17.181], [4.713, 3.155, 24.451], [8.212, 5.552, 19.219], [2.965, 3.111, 22.491], [10.099, 9.689, 18.93], [6.318, 2.637, 20.409], [8.215, 5.966, 24.504], [4.649, 9.47, 20.79], [3.138, 3.007, 16.171], [4.706, 6.898, 20.696], [1.301, 1.694, 20.756], [9.966, 8.368, 22.49], [6.467, 8.367, 22.487], [6.408, 8.098, 20.387], [9.967, 7.116, 24.076], [4.717, 5.964, 24.492], [6.464, 6.688, 18.86], [9.968, 3.119, 22.49], [6.553, 4.298, 19.371], [2.968, 7.11, 24.066], [2.967, 8.363, 22.482], [9.968, 1.862, 24.071], [6.469, 0.394, 22.68], [6.468, 1.86, 24.075], [2.854, 3.02, 20.408], [8.595, 4.449, 20.86], [8.218, 0.712, 24.497], [1.217, 9.777, 22.969], [2.967, 1.86, 24.075], [9.867, 8.208, 20.273], [4.584, 4.154, 20.856], [8.216, 8.407, 24.443], [2.978, 8.091, 20.348], [4.716, 8.405, 24.44], [8.219, 3.154, 24.445], [4.716, 4.522, 22.972], [6.468, 5.642, 22.681], [8.217, 4.529, 22.975], [2.805, 4.492, 18.887], [9.369, 7.195, 18.381], [8.205, 7.053, 20.675], [1.219, 8.406, 24.442], [4.718, 9.776, 22.969], [4.52, 1.626, 20.491], [8.504, 0.56, 18.955], [1.219, 5.965, 24.499], [6.52, 1.092, 18.99], [6.462, 3.115, 22.494], [1.214, 4.258, 20.887], [0.704, 7.382, 15.084], [2.842, 9.525, 18.713], [0.998, 4.73, 16.475], [1.538, 7.307, 16.814], [1.294, 10.578, 16.714], [10.095, 4.472, 18.65], [9.839, 8.404, 15.464], [2.704, 1.825, 18.601], [8.548, 2.035, 17.093], [6.186, 4.039, 16.891], [2.046, 8.684, 14.656], [1.095, 7.041, 20.0], [4.17, 4.883, 12.582], [7.948, 0.776, 15.674], [5.715, 7.486, 17.061], [8.284, 1.94, 20.492], [10.229, 1.712, 18.842], [8.766, 8.177, 16.849], [2.638, 9.023, 16.675], [7.322, 7.428, 16.061], [5.609, 1.898, 14.262], [9.518, 3.767, 16.741]]}, "run_times": ["melt and quench of 2 cells with the learned potential PET-MAD, 64 runs (166 atoms): 2,485 to 5,979 s each on 4 vCPUs (AMD EPYC, Intel Xeon).", "r²SCAN relaxation, 128 runs (166 atoms): 150 to 1,558 s each on 16 vCPUs (AMD EPYC, Intel Xeon).", "HSE06 single point, 4 runs (166 atoms): 434 to 637 s each on 16 vCPUs (AMD EPYC)."]}